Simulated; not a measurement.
{"formula": "Sr3Fe2NbO9", "space_group": "P-3m1", "property": "phonon spectrum", "method": {"name": "harmonic phonons by finite displacements in r²SCAN+U", "program": "Our DFT code for the forces and phonopy 4.13 for the interpolation, with our own scripts for the force constants and sums", "known_error": "In our tests of r²SCAN, 11 of 136 crystals with a measured structure had an imaginary mode, and in 7 crystals whose lowest mode was at 20i to 73i cm⁻¹, VASP's lay within 9 cm⁻¹ of it."}, "notes": ["The force constants are from frozen waves at 4 distinct wavevectors, on a superlattice that is at least 11 Å across.", "The electrons are smeared by 0.15 eV, which weakens any anomaly that comes from the Fermi surface.", "The zone's boundary is listed only where a wave doubles the cell.", "r²SCAN can invent an imaginary mode in a magnetic metal: in our test it gave a stable ferromagnet (hcp Co) a large one, in two programs.", "The k-points can move a metal's low modes far: in our tests a denser mesh raised one by half in one metal, and made a large imaginary one real in another.", "The dispersion's lines are in the reciprocal axes of the conventional cell, and run from Γ up to the wave that doubles the primitive cell. A point with * is interpolated, which is least sure for the lowest branches, and can make a real mode imaginary.", "A negative frequency is an imaginary one.", "The remaining notes are on the crystal's structure and ground state.", "r²SCAN+U can choose the wrong magnetic order, or give one to a crystal that really has none."], "caution": "Some of these results are doubtful; see the notes after them.", "values": {"has_imaginary_modes": true, "most_imaginary_frequency_cm-1": -88, "most_imaginary_at": "A", "highest_frequency_cm-1": 835, "optical_frequencies_at_gamma_cm-1": [98, 98, 101, 101, 105, 111, 114, 117, 117, 123, 124, 124, 132, 137, 137, 234, 234, 245, 247, 250, 250, 301, 313, 313, 316, 319, 319, 351, 351, 381, 381, 403, 403, 428, 438, 564, 564, 564, 567, 567, 652, 835], "frequencies_at_zone_boundary_cm-1": {"A": [-88, -88, -78, 76, 76, 79, 79, 109, 121, 128, 128, 135, 135, 137, 155, 155, 178, 208, 211, 219, 257, 257, 271, 271, 299, 299, 316, 316, 338, 350, 350, 378, 390, 390, 408, 417, 417, 427, 537, 537, 586, 586, 590, 592, 834], "M": [-45, 91, 93, 99, 101, 105, 108, 110, 116, 125, 142, 164, 165, 178, 183, 188, 202, 211, 230, 246, 252, 260, 270, 294, 294, 298, 308, 319, 329, 334, 354, 386, 398, 407, 419, 424, 444, 459, 519, 525, 535, 557, 584, 628, 813], "L": [94, 96, 97, 98, 106, 107, 108, 116, 124, 124, 142, 143, 156, 169, 182, 182, 183, 222, 249, 250, 257, 260, 275, 286, 290, 294, 295, 318, 322, 348, 358, 368, 372, 400, 429, 432, 454, 476, 498, 549, 550, 570, 595, 606, 811]}, "dispersion_cm-1": {"(ζ, 0, 0)": {"ζ = 0": [0, 0, 0, 98, 98, 101, 101, 105, 111, 114, 117, 117, 123, 124, 124, 132, 137, 137, 234, 234, 245, 247, 250, 250, 301, 313, 313, 316, 319, 319, 351, 351, 381, 381, 403, 403, 428, 438, 564, 564, 564, 567, 567, 652, 835], "ζ = 1/4*": [45, 64, 65, 99, 108, 112, 112, 113, 116, 118, 132, 136, 144, 152, 153, 156, 184, 190, 230, 236, 254, 258, 265, 272, 279, 284, 316, 320, 321, 342, 364, 372, 378, 396, 403, 413, 438, 447, 530, 541, 550, 567, 582, 637, 826], "ζ = 1/2": [-45, 91, 93, 99, 101, 105, 108, 110, 116, 125, 142, 164, 165, 178, 183, 188, 202, 211, 230, 246, 252, 260, 270, 294, 294, 298, 308, 319, 329, 334, 354, 386, 398, 407, 419, 424, 444, 459, 519, 525, 535, 557, 584, 628, 813]}, "(ζ, ζ, 0)": {"ζ = 0": [0, 0, 0, 98, 98, 101, 101, 105, 111, 114, 117, 117, 123, 124, 124, 132, 137, 137, 234, 234, 245, 247, 250, 250, 301, 313, 313, 316, 319, 319, 351, 351, 381, 381, 403, 403, 428, 438, 564, 564, 564, 567, 567, 652, 835], "ζ = 1/3*": [94, 94, 96, 96, 99, 105, 118, 118, 122, 125, 125, 127, 168, 168, 172, 211, 228, 228, 238, 238, 245, 267, 274, 274, 294, 297, 297, 348, 348, 355, 361, 365, 365, 411, 433, 435, 435, 484, 484, 534, 534, 545, 607, 607, 811], "ζ = 1/2": [-45, 91, 93, 99, 101, 105, 108, 110, 116, 125, 142, 164, 165, 178, 183, 188, 202, 211, 230, 246, 252, 260, 270, 294, 294, 298, 308, 319, 329, 334, 354, 386, 398, 407, 419, 424, 444, 459, 519, 525, 535, 557, 584, 628, 813]}, "(0, 0, ζ)": {"ζ = 0": [0, 0, 0, 98, 98, 101, 101, 105, 111, 114, 117, 117, 123, 124, 124, 132, 137, 137, 234, 234, 245, 247, 250, 250, 301, 313, 313, 316, 319, 319, 351, 351, 381, 381, 403, 403, 428, 438, 564, 564, 564, 567, 567, 652, 835], "ζ = 1/4*": [-29, -29, -29, 45, 45, 85, 97, 97, 109, 124, 125, 125, 129, 129, 148, 148, 150, 174, 239, 252, 252, 258, 259, 259, 288, 288, 295, 337, 337, 342, 352, 352, 376, 376, 412, 412, 418, 441, 547, 547, 568, 580, 580, 631, 835], "ζ = 1/2": [-88, -88, -78, 76, 76, 79, 79, 109, 121, 128, 128, 135, 135, 137, 155, 155, 178, 208, 211, 219, 257, 257, 271, 271, 299, 299, 316, 316, 338, 350, 350, 378, 390, 390, 408, 417, 417, 427, 537, 537, 586, 586, 590, 592, 834]}}, "density_of_states": {"bin_width_cm-1": 50, "percent_of_modes": [1, 8, 18, 9, 8, 12, 10, 7, 8, 2, 5, 6, 2, 0, 0, 0, 2], "percent_imaginary": 0.7}, "mean_frequency_cm-1": null, "zero_point_energy_meV_per_atom": null, "vibrational_entropy_J_per_K_mol_atoms": null, "isochoric_heat_capacity_J_per_K_mol_atoms": null}, "structure": {"cell": {"a": 5.559, "c": 6.838}, "sites": [["Sr", "1a", 0, 0, 0], ["Sr", "2d", "1/3", "2/3", 0.3216], ["Fe", "2d", "1/3", "2/3", 0.8391], ["Nb", "1b", 0, 0, 0.5], ["O", "3e", 0.5, 0, 0], ["O", "6i", 0.1668, 0.8332, 0.667]], "relaxed_in": "r²SCAN+U (U = 2.5 eV on Fe)", "starting_structure": "a calculated one from the Alexandria database"}, "ground_state": {"method": "r²SCAN+U", "program": "our DFT code", "energy_above_hull_meV_per_atom": 13, "magnetic_order": "ferromagnetic", "kind_of_order_is_decided_in_this_method": false}, "notes_on_the_results": {"notes": ["The imaginary modes weren't calculated again with more k-points, although too few can make one where the bands are steep.", "There are imaginary modes at 2 of the 4 wavevectors that were calculated. The lowest calculated mode is 88i cm⁻¹ at A. It has 100% of its kinetic energy on O. O moves furthest. So the crystal, as calculated, would distort at 0 K, unless zero-point motion prevents it. Heat can make such a structure stable, which harmonic phonons can't show.", "The sums over the modes don't count as values, since they need every mode to be real. With every imaginary mode, which is 0.7% of all, taken as a real one of the same size, the sums over the zone give a mean frequency of 293 cm⁻¹, a zero-point energy of 54.6 meV per atom, and at 298 K an entropy of 23.6 and a heat capacity of 20.6 J/(K·mol of atoms). The lowest gap in the spectrum runs from 652 to 809 cm⁻¹.", "It's calculated as a metal, without LO–TO splitting, so if the real crystal has a gap, the top of each band of modes may be too low.", "The forces are those of its calculated ferromagnetic order at 0 K.", "The remaining notes are on the crystal's structure and ground state.", "The magnetic order is undecided, since the lowest states are too close to rank with confidence.", "The Fe ions lie on a symmetry axis and, by a rough count from the net moment, may have their d level partly filled, and no run started from a Jahn–Teller distortion that alternates from ion to ion. So r²SCAN+U could have missed a gap that needs such a distortion, or an order of the orbitals or charges.", "The crystal comes out as a metal with its U, which suits insulators: a U favours moments, and an order of charges or orbitals that would open a gap can be missed."]}, "run_times": {"this_property": ["Our DFT code, r²SCAN+U single point, 57 runs (spin-polarised): from 14 s (15 atoms, 288 k-points) to 1.8 min (30 atoms, 144 k-points) on 16 vCPUs (AMD EPYC), summing to 70 min.", "phonopy, phonon spectrum and thermal properties from given force constants (15 atoms): 2 s on 4 vCPUs (AMD EPYC).", "phonopy, phonon density of states from given force constants (15 atoms): 2 s on 4 vCPUs (AMD EPYC).", "phonopy, phonon dispersion from given force constants (15 atoms): 1 s on 4 vCPUs (AMD EPYC).", "Together these used 19 vCPU-hours."]}}